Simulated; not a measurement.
{"material": "LuMg", "space_group": "Pm-3m (221)", "method": "Plane-wave PAW DFT in our DFT code, on a perfect, fully ordered crystal, which may really be disordered, or stable only at another pressure or temperature. The main method, r²SCAN, relaxed it at 0 K within its space group, and searched its primitive cell for a lower electronic or magnetic state. Its Fermi surface is in r²SCAN, PBEsol, LAK (the meta-GGA of Lebeda, Aschebrock and Kümmel), HSE06 and r²SCAN with spin–orbit coupling, all from that structure and any moments, with no further search. Spin–orbit coupling is left out unless it's named. The interpolated bands were cut into sheets at a row of energies, for a thermal mean at 295 K, and Chambers's formula was summed over the electrons' semiclassical orbits on them, without magnetic breakdown. Except in any section on phonons, the scattering isn't calculated. Every state is assumed to have either the same mean free path λ or the same relaxation time, whose size then cancels from the weak-field Hall coefficient.", "definitions": "The Hall tensor R is that of E = (R B) × J, and is negative for electrons. Its mean is a third of its trace. The Hall density is 1/|eR|, from that mean, and counts the carriers only for a single round pocket. ρλ is the resistivity times an equal path, and its mean is that of the mean conductivity. The Hall mobility is the size of the mean R over the mean resistivity, so in an anisotropic metal it mixes directions. It's left out where the anisotropy is extreme, or puts it above the mobility for every choice of axes. The ballistic conductance is per area of the named plane. x lies along a, y in the plane of a and b, and z at right angles to both.", "tests": "Our tests, as shares of a Hall tensor's largest component (or of 0.5e-10 m³/C, if that is more), for assumed scattering: in the main method, finer meshes and sheets moved about 4,000 metals' tensors at 0 K by a median 0.3%, about one in 100 by over 10%, and the worst by 56%. Our own sum over the triangles stands in for the orbits where the usual sheets failed, where ρλ differs over tenfold between directions, or where the tensors at 0 and 295 K lie very far apart. In PBEsol, VASP with BoltzTraP2 repeated 131 cells of up to 8 atoms within a median 2.5% for equal paths and 5% for equal times, though a tenth were over about 20% off, and the worst 73%. The finer settings moved the mean transverse magnetoresistance at 100 T nm by a median 0.3% of itself and up to 20%, where it's over 0.001%. HSE06's k-mesh is twice as coarse as the others', and neither it nor the phonons' meshes were tested.", "lab_check": "Our Hall coefficients missed their lab check, which was fixed beforehand for equal paths. In 15 nonmagnetic compounds at room temperature, two of them silicides and none an aluminide, the main method's differed from the measured ones by a median 59%, with one sign wrong, and 5 of 14 elements' signs were wrong too. For equal times the compounds' differed by 57%, with no sign wrong. With the phonons' own scattering they differed by 39%, with no sign wrong, in the 14 that gave a value. Most of the measurements are of films or were read off figures, and three doubtful ones were left out. Other studies of three of our worst misses, which we looked for only afterwards, differ from those used by up to tenfold and lie nearer to ours, so these figures may overstate our errors up to twofold.", "series": ["Crystals in Pm-3m with 1 Mg and 1 X in the primitive cell: Hall coefficients", "Crystals in Pm-3m with 1 Lu and 1 X in the primitive cell: Hall coefficients"], "doubts": ["Some of these results are doubtful; see the notes after them."], "with_the_phonons'_scattering": {"method": "The linearised Boltzmann equation was solved at 295 K, at each functional's own 0 K lattice and without spin–orbit coupling, with harmonic phonons and their couplings from density-functional perturbation theory. It leaves out thermal expansion, anharmonicity, defects and all other scattering. The mean free path is ρλ over the resistivity, averaged over three axes.", "by_method": {"r²SCAN": {"Hall_coefficient_1e-10_m3_C": -1.4, "resistivity_uohm_cm": 19.1, "mean_free_path_nm": 5.72, "Hall_mobility_cm2_V_s": 7.3, "cell_lengths_A": [3.717, 3.717, 3.717]}, "PBEsol": {"Hall_coefficient_1e-10_m3_C": -1.46, "resistivity_uohm_cm": 25.4, "mean_free_path_nm": 4.06, "Hall_mobility_cm2_V_s": 5.8, "cell_lengths_A": [3.678, 3.678, 3.678]}, "RPBE": {"Hall_coefficient_1e-10_m3_C": -1.61, "resistivity_uohm_cm": 20.4, "mean_free_path_nm": 5.39, "Hall_mobility_cm2_V_s": 7.9, "cell_lengths_A": [3.772, 3.772, 3.772]}}, "the_resistivity's_lab_check": "This method missed its lab check. At room temperature the main method differed from the measured phonon-limited resistivities of 10 compounds by a factor of 1.6 on average (7 too low). Studies of one compound can differ by 70%. It differed from 16 less certain values, most of which include defects' resistance, by a factor of 1.9 on average (15 too low)."}, "Hall_coefficient_at_295_K_for_assumed_scattering_1e-10_m3_C": {"r²SCAN": {"equal_mean_free_paths": 0.431, "equal_relaxation_times": -0.754}, "PBEsol": {"equal_mean_free_paths": 0.908, "equal_relaxation_times": -0.88}, "LAK": {"equal_mean_free_paths": 0.008, "equal_relaxation_times": -0.676}, "HSE06": {"equal_mean_free_paths": -0.117, "equal_relaxation_times": -0.721}, "r²SCAN with spin–orbit coupling": {"equal_mean_free_paths": 0.088, "equal_relaxation_times": -0.544}}, "its_mean_for_equal_paths": {"sign": "The methods disagree on its sign.", "range_across_methods_1e-10_m3_C": 1.02, "as_percent_of_their_mean_size": 330.0, "equal_times_give_the_opposite_sign_in": ["r²SCAN", "PBEsol", "r²SCAN with spin–orbit coupling"]}, "from_that_mean": {"HSE06": {"sign": "as of electrons", "Hall_density_1e22_per_cm3": 53.4, "Hall_density_per_atom": 13.7, "Hall_mobility_for_each_nm_of_path_cm2_V_s": 0.102}}, "by_band_in_r²SCAN_for_equal_paths": {"about": "The bands near the Fermi level, upwards in energy, but for those with next to no part. Two that a screw axis sticks together on a face of the zone count as one.", "bands": [{"percent_of_the_conductivity": 0.8, "part_of_the_mean_Hall_coefficient_1e-10_m3_C": 0.244}, {"percent_of_the_conductivity": 90.0, "part_of_the_mean_Hall_coefficient_1e-10_m3_C": 1.15}, {"percent_of_the_conductivity": 9.1, "part_of_the_mean_Hall_coefficient_1e-10_m3_C": -0.958}]}, "magnetoresistance": {"about": "The rise of the resistivity in a field, in % and to no finer than 0.001, for equal paths. It depends only on the field times the path. A mean is over fields and currents along x, y and z. These values have no lab check.", "transverse_mean": {"r²SCAN": {"100 T nm": 0.88, "1000 T nm": 22.0}, "PBEsol": {"100 T nm": 0.75, "1000 T nm": 19.0}, "LAK": {"100 T nm": 1.1, "1000 T nm": 25.0}, "HSE06": {"100 T nm": 1.1, "1000 T nm": 26.0}, "r²SCAN with spin–orbit coupling": {"100 T nm": 0.84, "1000 T nm": 23.0}}, "longitudinal_mean": {"r²SCAN": {"100 T nm": 0.4, "1000 T nm": 5.7}, "PBEsol": {"100 T nm": 0.37, "1000 T nm": 6.7}, "LAK": {"100 T nm": 0.53, "1000 T nm": 5.6}, "HSE06": {"100 T nm": 0.56, "1000 T nm": 5.8}, "r²SCAN with spin–orbit coupling": {"100 T nm": 0.25, "1000 T nm": 5.2}}}, "Fermi_surface": {"r²SCAN": {"rho_lambda_1e-16_ohm_m2": 11.0, "mean_speed_1e5_m_s": 5.46, "ballistic_conductance_1e15_S_m2": {"(001)": 0.656, "(110)": 0.707, "(111)": 0.685}}, "PBEsol": {"rho_lambda_1e-16_ohm_m2": 10.5, "mean_speed_1e5_m_s": 4.63, "ballistic_conductance_1e15_S_m2": {"(001)": 0.691, "(110)": 0.733, "(111)": 0.696}}, "LAK": {"rho_lambda_1e-16_ohm_m2": 11.5, "mean_speed_1e5_m_s": 6.09, "ballistic_conductance_1e15_S_m2": {"(001)": 0.621, "(110)": 0.675, "(111)": 0.662}}, "HSE06": {"rho_lambda_1e-16_ohm_m2": 11.5, "mean_speed_1e5_m_s": 6.61, "ballistic_conductance_1e15_S_m2": {"(001)": 0.623, "(110)": 0.676, "(111)": 0.663}}, "r²SCAN with spin–orbit coupling": {"rho_lambda_1e-16_ohm_m2": 11.3, "mean_speed_1e5_m_s": 5.42, "ballistic_conductance_1e15_S_m2": {"(001)": 0.634, "(110)": 0.689, "(111)": 0.671}}}, "at_0_K": {"Hall_coefficient_1e-10_m3_C": {"r²SCAN": {"equal_mean_free_paths": -0.575, "equal_relaxation_times": -0.68}}, "largest_change_of_a_component_with_finer_meshes_and_sheets_in_r²SCAN": {"equal_mean_free_paths": {"1e-10_m3_C": 0.0, "percent_of_the_largest_component": 0.0}, "equal_relaxation_times": {"1e-10_m3_C": 0.001, "percent_of_the_largest_component": 0.1}}}, "copper_calculated_likewise": {"Hall_coefficient_at_295_K_1e-10_m3_C": {"with_the_phonons'_scattering": {"r²SCAN": -0.399, "PBEsol": -0.389, "RPBE": -0.477}, "equal_mean_free_paths": {"r²SCAN": -0.357, "PBEsol": -0.358, "LAK": -0.35, "HSE06": -0.375}, "equal_relaxation_times": {"r²SCAN": -0.452, "PBEsol": -0.453, "LAK": -0.444, "HSE06": -0.472}}, "transverse_magnetoresistance_at_100_T_nm_percent": {"r²SCAN": 0.027, "PBEsol": 0.027, "LAK": 0.027, "HSE06": 0.028}}, "structure_in_r²SCAN": {"conventional_cell": {"lengths_A": [3.7168, 3.7168, 3.7168], "angles_deg": [90.0, 90.0, 90.0]}, "primitive_vectors_A": [[3.7168, 0.0, 0.0], [0.0, 3.7168, 0.0], [0.0, 0.0, 3.7168]], "fractional_sites": [["Lu", 0.0, 0.0, 0.0], ["Mg", 0.5, 0.5, 0.5]]}, "notes_on_the_results": {"doubts": ["The mean Hall coefficient's sign depends on the scattering: r²SCAN's for equal paths is the opposite of that for equal times and the phonons' own scattering in r²SCAN, PBEsol and RPBE, and so may be wrong.", "In r²SCAN its bands' parts of the mean Hall coefficient for equal paths nearly cancel, so unequal scattering could change even its sign."]}, "run_times": ["r²SCAN relaxation of the crystal, with a search for lower electronic states, in our DFT code (2 atoms): 27 s on 32 vCPUs (AMD EPYC 9755).", "r²SCAN Fermi sheets at 295 K, with their orbits in a magnetic field, in our DFT code (2 atoms): 221 s on 16 vCPUs (Intel Xeon).", "r²SCAN Fermi sheets at 0 K, with their orbits in a magnetic field, in our DFT code, 2 runs (2 atoms): 8 to 18 s each on 16 vCPUs (AMD EPYC, Intel Xeon).", "PBEsol Fermi sheets at 295 K, with their orbits in a magnetic field, in our DFT code (2 atoms): 176 s on 16 vCPUs (AMD EPYC 9755).", "LAK Fermi sheets at 295 K, with their orbits in a magnetic field, in our DFT code (2 atoms): 64 s on 16 vCPUs (AMD EPYC).", "HSE06 Fermi sheets at 295 K, with their orbits in a magnetic field, in our DFT code (2 atoms): 117 s on 16 vCPUs (Intel Xeon).", "r²SCAN with spin–orbit coupling Fermi sheets at 295 K, with their orbits in a magnetic field, in our DFT code (2 atoms): 77 s on 16 vCPUs (Intel Xeon).", "r²SCAN phonons and their Hall coefficient, in our DFT code (2 atoms): 184 s on 32 vCPUs (AMD EPYC).", "PBEsol relaxation of the crystal, with a search for lower electronic states, in our DFT code (2 atoms): 16 s on 32 vCPUs (AMD EPYC).", "PBEsol phonons and their Hall coefficient, in our DFT code (2 atoms): 128 s on 32 vCPUs (AMD EPYC).", "RPBE relaxation of the crystal, with a search for lower electronic states, in our DFT code (2 atoms): 26 s on 32 vCPUs (Intel Xeon).", "RPBE phonons and their Hall coefficient, in our DFT code (2 atoms): 126 s on 32 vCPUs (AMD EPYC)."]}